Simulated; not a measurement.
{"material": "CoSi₂ on AlSb(001)", "family": "semiconductors under one contact", "design": {"semiconductor": "AlSb", "face": "(001)", "contact": "CoSi2"}, "name": "CoSi₂ on AlSb(001)", "semiconductor": "AlSb", "semiconductor_face": "(001)", "contact": "CoSi2", "contact_structure": "fluorite type", "contact_space_group": "Fm-3m", "spin": "none, so any magnetic order is left out", "terminating_element": null, "segregated_element": null, "method": "Periodic cells of alternating semiconductor and contact, each with two interfaces and its own orientation of the contact, which takes the strain. The learned potential PET-MAD chose each cell's endings and arrangement. Our DFT code then relaxed all but the semiconductor's middle in r²SCAN (PAW, 480 eV). A barrier joins r²SCAN's Fermi level to the bulk's HSE06 band edges through the electrostatic potential in that middle, with spin–orbit coupling in the valence edge. It and the interface energy are means of the cell's two interfaces. The interface energy is against the bulk semiconductor and the strained contact, whose strain energy is the learned potential's, at the chemical potentials given, which are in the middle of any range that is left free, and against the pure element for any added atoms. That with no reservoir has each cell at the potentials that favour it least, of those that the two crystals allow. A relaxation has settled once its forces are under 0.12 eV/Å and the next step promises under 0.03 eV, or once they are under 0.35 eV/Å and two steps have gained under 0.03 eV.", "check_against_measurements": {"summary": "The calculated electron barriers were compared with 84 published values, for cleanly laid metals and a few silicides on 16 semiconductors, and their difference between two semiconductors under one contact was 0.42 eV off (root mean square), or 0.38 eV without two partly finished cases. Diamond, SiC, GaN and ZnO were then set aside, as their barriers had been 0.6 to 1.2 eV off in separate checks of changing the contact, and on the other eleven it was 0.30 eV off, against 0.58 eV for predicting none, with barriers that were 0.16 eV too low on average, and nearly 0.4 eV on ZnS, ZnTe and CdTe. The difference between two contacts on one III–V crystal was worse than predicting none, and so was that between two nitrides or other such compounds on Si or Ge. On Ge, counting a later comparison, six of the seven contacts that were calculated under 0.35 eV measure 0.49 to 0.60. The ordered alloys, InAs, GaSb, AlSb, AlP, BP, BAs, BeTe, CdSe, the polar faces of CdS, compound contacts on any of these but Si and Ge, hole barriers, interface energies and the effect of changing the face are unchecked.", "properties": {"electron barrier": {"bar": "missed, with an error in a change of 0.42 eV, against a bar of 0.40 and 1.50 for predicting no change, once two partly finished cases are counted", "least_change_taken_as_resolved": "0.45 eV"}}, "failed": {"a barrier's change between two contacts on one III–V crystal": "an error in a change of 0.22 eV, against a bar of 0.40 and 0.17 for predicting no change", "a barrier's change between two nitrides or other such compounds on Si or Ge": "an error in a change of 0.36 eV, against a bar of 0.40 and 0.26 for predicting no change"}}, "notes": ["every interface is clean and at 0 K; the search lets the outer 3 to 4 Å of each crystal mix, which for a reactive metal can take up most or all of the contact, as that may be only 11 Å thick", "the search is short and can miss the lowest arrangement, and the barriers have no image lowering or band bending", "the k-mesh is shifted to leave out the zone's centre, so states at a band's very edge aren't sampled; a negative barrier means that the Fermi level lies in the band, and its size is rough", "VASP supplied the band edges' small steps from the k-mesh to the true extrema, and the spin–orbit shift"], "electron_barrier_eV": 1.02, "hole_barrier_eV": 0.55, "hse06_band_gap_eV": 1.57, "interface_energy_J_per_m2": 1.55, "interface_energy_with_no_reservoir_J_per_m2": 1.93, "values_are": "means over the cells", "cells_without_a_result": 0, "barrier_standard_error_eV": 0.1, "barrier_standard_error_is": "from the 0.14 eV by which such a contact's cells usually scatter", "chemical_potentials_against_the_elements_eV": {"Al": -0.27, "Sb": -0.27, "Co": -0.62, "Si": -0.31}, "cells": [{"contact_face": "(111)", "contact_strains_percent": [-1.3, -5.1], "area_angstrom2": 57.3, "formula": "Al26Co26Sb25Si44", "electron_barrier_eV": 1.03, "hole_barrier_eV": 0.54, "interface_energy_J_per_m2": 1.52, "rough_electron_barriers_at_the_semiconductors_upper_and_lower_faces_from_the_field_in_its_middle_eV": [0.9, 1.16], "k_mesh": [4, 4, 1], "largest_force_eV_per_angstrom": 0.09, "relaxation_settled": true, "thickest_mixed_layer_angstrom": 0.8, "contact_atoms": 70, "contact_atoms_over_3.6_angstrom_from_the_semiconductors": 47, "structure_from_the_learned_potential": {"lattice_angstrom": [[4.37, 4.37, 0.0], [-8.74, 4.37, 0.0], [0.904, -3.024, 40.044]], "species": ["Co", "Co", "Co", "Co", "Co", "Si", "Si", "Si", "Si", "Si", "Si", "Si", "Si", "Si", "Si", "Co", "Co", "Co", "Co", "Co", "Al", "Al", "Sb", "Co", "Sb", "Sb", "Al", "Al", "Al", "Sb", "Sb", "Sb", "Al", "Al", "Al", "Sb", "Sb", "Sb", "Al", "Al", "Al", "Sb", "Sb", "Sb", "Al", "Al", "Al", "Sb", "Sb", "Sb", "Al", "Al", "Al", "Sb", "Sb", "Sb", "Al", "Al", "Al", "Sb", "Sb", "Sb", "Al", "Al", "Al", "Sb", "Sb", "Sb", "Sb", "Al", "Al", "Al", "Si", "Si", "Si", "Si", "Co", "Co", "Co", "Co", "Co", "Si", "Si", "Si", "Si", "Si", "Si", "Si", "Si", "Si", "Si", "Co", "Co", "Co", "Co", "Co", "Si", "Si", "Si", "Si", "Si", "Si", "Si", "Si", "Si", "Si", "Co", "Co", "Co", "Co", "Co", "Si", "Si", "Si", "Si", "Si", "Si", "Si", "Si", "Si", "Si"], "cartesian_positions_angstrom": [[-3.245, 5.237, -14.909], [-0.509, 2.63, -14.891], [0.344, 6.134, -14.826], [-6.741, 4.247, -14.821], [2.862, 3.541, -14.794], [-5.311, 5.834, -14.096], [-2.538, 3.259, -14.047], [-1.69, 6.593, -13.996], [0.038, 0.595, -13.971], [0.881, 4.156, -13.918], [-0.527, 2.611, -12.638], [-3.403, 5.284, -12.643], [-6.699, 4.063, -12.526], [0.425, 6.219, -12.511], [2.866, 3.641, -12.442], [-5.514, 5.833, -11.856], [-2.37, 3.476, -11.746], [0.197, 0.713, -11.65], [-1.685, 6.328, -11.644], [0.616, 4.209, -11.547], [-4.559, 3.747, -10.931], [-3.9, 7.108, -10.793], [-1.965, 1.346, -10.373], [-6.642, 4.236, -10.123], [1.779, 2.3, -10.032], [-2.231, 4.838, -9.637], [0.233, 4.39, -8.679], [-8.189, 4.344, -8.422], [-5.01, 4.353, -8.367], [-4.411, 6.552, -6.922], [0.01, 2.21, -6.974], [-4.328, 2.165, -6.964], [-2.185, 2.185, -5.408], [-2.185, 6.555, -5.408], [2.185, 2.185, -5.408], [-2.185, 4.37, -3.863], [-6.555, 4.37, -3.863], [2.185, 4.37, -3.863], [-8.74, 4.37, -2.318], [0.0, 4.37, -2.318], [-4.37, 4.37, -2.318], [0.0, 2.185, -0.772], [-4.37, 2.185, -0.772], [-4.37, 6.555, -0.772], [-2.185, 6.555, 0.772], [-6.555, 6.555, 0.772], [-2.185, 2.185, 0.772], [-6.555, 4.37, 2.318], [2.185, 4.37, 2.318], [-2.185, 4.37, 2.318], [0.0, 4.37, 3.863], [-4.37, 4.37, 3.863], [0.0, 0.0, 3.863], [-4.37, 2.185, 5.408], [-4.37, 6.555, 5.408], [0.0, 2.185, 5.408], [-6.553, 6.582, 6.951], [-2.18, 2.136, 6.955], [-2.195, 6.586, 6.938], [-2.232, 4.368, 8.415], [-6.585, 4.407, 8.505], [2.239, 4.342, 8.583], [-0.068, 4.4, 9.942], [-4.391, 4.352, 10.003], [-4.298, 8.688, 10.183], [0.003, 6.55, 11.513], [-0.288, 2.279, 11.564], [-4.057, 6.421, 11.607], [1.666, 3.577, 13.125], [-1.91, 5.995, 13.242], [-2.376, 2.201, 13.25], [-4.996, 6.514, 14.077], [-3.076, 4.277, 14.886], [-6.555, 3.366, 15.03], [0.593, 4.997, 15.034], [-0.303, 1.465, 15.09], [1.429, 2.848, 15.629], [-2.36, 2.235, 15.631], [-1.416, 5.624, 15.668], [-5.109, 4.948, 15.766], [-4.346, 8.075, 15.785], [-4.425, 2.858, 16.519], [-0.805, 3.591, 16.517], [-7.139, 5.217, 16.633], [-3.437, 6.186, 16.63], [2.53, 4.573, 16.634], [1.165, 2.953, 18.02], [-1.46, 5.63, 18.026], [-2.391, 2.185, 18.025], [-5.027, 4.804, 18.076], [-4.193, 8.208, 18.104], [-0.852, 3.602, 18.811], [2.537, 4.508, 18.892], [-3.493, 6.225, 18.91], [-4.398, 2.775, 18.838], [-7.065, 5.32, 18.907], [-5.56, 6.824, 19.727], [-6.398, 3.337, 19.755], [0.548, 5.124, 19.731], [-0.316, 1.591, 19.735], [-2.887, 4.21, 19.712], [-0.909, 3.611, 21.16], [2.582, 4.505, 21.203], [-3.511, 6.244, 21.208], [-4.386, 2.734, 21.171], [-7.012, 5.358, 21.212], [-2.934, 4.215, 22.02], [0.546, 5.082, 22.03], [-5.534, 6.858, 22.024], [-6.375, 3.337, 22.058], [-0.29, 1.616, 22.036], [1.201, 3.085, 22.89], [-4.034, 8.332, 22.858], [-1.454, 5.674, 22.892], [-2.323, 2.192, 22.848], [-4.944, 4.853, 22.9], [-2.979, 4.215, 24.324], [0.561, 5.086, 24.339], [-5.498, 6.888, 24.338], [-6.362, 3.303, 24.355], [-0.269, 1.631, 24.339]]}, "structure_relaxed_in_r2scan": {"lattice_angstrom": [[4.37, 4.37, 0.0], [-8.74, 4.37, 0.0], [0.879, -3.051, 40.097]], "species": ["Co", "Co", "Co", "Co", "Co", "Si", "Si", "Si", "Si", "Si", "Si", "Si", "Si", "Si", "Si", "Co", "Co", "Co", "Co", "Co", "Al", "Al", "Sb", "Co", "Sb", "Sb", "Al", "Al", "Al", "Sb", "Sb", "Sb", "Al", "Al", "Al", "Sb", "Sb", "Sb", "Al", "Al", "Al", "Sb", "Sb", "Sb", "Al", "Al", "Al", "Sb", "Sb", "Sb", "Al", "Al", "Al", "Sb", "Sb", "Sb", "Al", "Al", "Al", "Sb", "Sb", "Sb", "Al", "Al", "Al", "Sb", "Sb", "Sb", "Sb", "Al", "Al", "Al", "Si", "Si", "Si", "Si", "Co", "Co", "Co", "Co", "Co", "Si", "Si", "Si", "Si", "Si", "Si", "Si", "Si", "Si", "Si", "Co", "Co", "Co", "Co", "Co", "Si", "Si", "Si", "Si", "Si", "Si", "Si", "Si", "Si", "Si", "Co", "Co", "Co", "Co", "Co", "Si", "Si", "Si", "Si", "Si", "Si", "Si", "Si", "Si", "Si"], "cartesian_positions_angstrom": [[-3.276, 5.276, -14.952], [-0.56, 2.642, -14.933], [0.304, 6.128, -14.876], [-6.735, 4.29, -14.835], [2.86, 3.569, -14.831], [-5.314, 5.875, -14.151], [-2.594, 3.265, -14.106], [-1.716, 6.624, -14.038], [0.028, 0.626, -14.013], [0.867, 4.156, -13.986], [-0.57, 2.628, -12.686], [-3.442, 5.288, -12.689], [-6.726, 4.069, -12.54], [0.377, 6.187, -12.547], [2.87, 3.676, -12.486], [-5.558, 5.856, -11.903], [-2.432, 3.459, -11.82], [0.217, 0.783, -11.676], [-1.754, 6.358, -11.708], [0.693, 4.147, -11.614], [-4.593, 3.726, -10.979], [-3.933, 7.159, -10.848], [-1.99, 1.363, -10.424], [-6.646, 4.242, -10.148], [1.807, 2.308, -10.032], [-2.214, 4.826, -9.71], [0.246, 4.384, -8.696], [-8.159, 4.329, -8.427], [-4.995, 4.37, -8.408], [-4.407, 6.551, -6.918], [0.008, 2.204, -6.985], [-4.322, 2.167, -6.992], [-2.185, 2.185, -5.408], [-2.185, 6.555, -5.408], [2.185, 2.185, -5.408], [-2.185, 4.37, -3.863], [-6.555, 4.37, -3.863], [2.185, 4.37, -3.863], [-8.74, 4.37, -2.318], [0.0, 4.37, -2.318], [-4.37, 4.37, -2.318], [0.0, 2.185, -0.772], [-4.37, 2.185, -0.772], [-4.37, 6.555, -0.772], [-2.185, 6.555, 0.772], [-6.555, 6.555, 0.772], [-2.185, 2.185, 0.772], [-6.555, 4.37, 2.318], [2.185, 4.37, 2.318], [-2.185, 4.37, 2.318], [0.0, 4.37, 3.863], [-4.37, 4.37, 3.863], [0.0, 0.0, 3.863], [-4.37, 2.185, 5.408], [-4.37, 6.555, 5.408], [0.0, 2.185, 5.408], [-6.551, 6.577, 6.953], [-2.176, 2.151, 6.96], [-2.192, 6.589, 6.933], [-2.232, 4.386, 8.416], [-6.565, 4.4, 8.498], [2.266, 4.344, 8.571], [-0.051, 4.407, 9.912], [-4.381, 4.39, 10.014], [-4.261, 8.656, 10.19], [0.009, 6.562, 11.478], [-0.275, 2.267, 11.513], [-4.074, 6.415, 11.695], [1.66, 3.576, 13.086], [-1.863, 5.95, 13.228], [-2.346, 2.136, 13.222], [-5.103, 6.516, 14.183], [-3.108, 4.24, 14.863], [-6.587, 3.352, 15.026], [0.573, 4.987, 14.999], [-0.296, 1.458, 15.059], [1.367, 2.899, 15.625], [-2.368, 2.239, 15.591], [-1.444, 5.612, 15.599], [-5.08, 4.832, 15.757], [-4.295, 8.128, 15.79], [-4.406, 2.803, 16.539], [-0.797, 3.591, 16.512], [-7.096, 5.255, 16.6], [-3.473, 6.187, 16.602], [2.544, 4.565, 16.607], [1.151, 2.975, 18.009], [-1.49, 5.618, 17.981], [-2.4, 2.167, 17.998], [-5.023, 4.773, 18.066], [-4.177, 8.228, 18.092], [-0.879, 3.597, 18.799], [2.544, 4.507, 18.888], [-3.496, 6.223, 18.883], [-4.403, 2.74, 18.83], [-7.049, 5.342, 18.891], [-5.552, 6.835, 19.733], [-6.404, 3.342, 19.756], [0.545, 5.103, 19.746], [-0.31, 1.593, 19.736], [-2.913, 4.204, 19.724], [-0.935, 3.613, 21.151], [2.558, 4.492, 21.198], [-3.536, 6.243, 21.18], [-4.41, 2.732, 21.171], [-7.039, 5.36, 21.209], [-2.953, 4.224, 22.033], [0.534, 5.076, 22.045], [-5.552, 6.848, 22.032], [-6.405, 3.328, 22.063], [-0.325, 1.608, 22.035], [1.169, 3.065, 22.885], [-4.059, 8.326, 22.853], [-1.461, 5.674, 22.903], [-2.348, 2.192, 22.849], [-4.966, 4.837, 22.904], [-3.001, 4.23, 24.32], [0.53, 5.067, 24.34], [-5.56, 6.872, 24.322], [-6.419, 3.309, 24.357], [-0.335, 1.608, 24.335]]}}, {"contact_face": "(100)", "contact_strains_percent": [4.0, 4.0], "area_angstrom2": 76.4, "formula": "Al32Co30Sb33Si49", "electron_barrier_eV": 1.02, "hole_barrier_eV": 0.55, "interface_energy_J_per_m2": 1.58, "rough_electron_barriers_at_the_semiconductors_upper_and_lower_faces_from_the_field_in_its_middle_eV": [0.94, 1.09], "k_mesh": [4, 4, 1], "largest_force_eV_per_angstrom": 0.085, "relaxation_settled": true, "thickest_mixed_layer_angstrom": 1.2, "contact_atoms": 79, "contact_atoms_over_3.6_angstrom_from_the_semiconductors": 45, "structure_from_the_learned_potential": {"lattice_angstrom": [[8.74, 0.0, 0.0], [0.0, 8.74, 0.0], [2.817, -3.162, 37.612]], "species": ["Co", "Co", "Co", "Co", "Co", "Co", "Si", "Si", "Si", "Si", "Si", "Si", "Si", "Si", "Si", "Al", "Co", "Co", "Co", "Co", "Al", "Al", "Al", "Sb", "Sb", "Sb", "Sb", "Al", "Al", "Al", "Al", "Sb", "Sb", "Sb", "Sb", "Al", "Al", "Al", "Al", "Sb", "Sb", "Sb", "Sb", "Al", "Al", "Al", "Al", "Sb", "Sb", "Sb", "Sb", "Al", "Al", "Al", "Al", "Sb", "Sb", "Sb", "Sb", "Al", "Al", "Al", "Al", "Sb", "Sb", "Sb", "Sb", "Al", "Al", "Al", "Al", "Sb", "Sb", "Sb", "Sb", "Al", "Sb", "Sb", "Sb", "Sb", "Al", "Al", "Al", "Sb", "Co", "Co", "Co", "Co", "Co", "Si", "Si", "Si", "Si", "Si", "Si", "Si", "Si", "Si", "Si", "Co", "Co", "Co", "Co", "Co", "Si", "Si", "Si", "Si", "Si", "Si", "Si", "Si", "Si", "Si", "Co", "Co", "Co", "Co", "Co", "Si", "Si", "Si", "Si", "Si", "Si", "Si", "Si", "Si", "Si", "Co", "Co", "Co", "Co", "Co", "Si", "Si", "Si", "Si", "Si", "Si", "Si", "Si", "Si", "Si"], "cartesian_positions_angstrom": [[5.566, 1.668, -14.771], [7.397, 6.844, -14.78], [2.056, 8.511, -14.63], [0.414, 3.494, -14.616], [3.762, 5.19, -14.61], [1.355, 6.016, -13.944], [6.404, 8.616, -13.66], [4.689, 3.398, -13.408], [3.856, 0.783, -13.396], [7.346, 2.527, -13.386], [8.049, 5.072, -13.422], [5.597, 6.022, -13.404], [0.145, 7.958, -13.407], [3.302, 7.061, -13.306], [2.244, 3.965, -13.291], [1.131, 1.581, -13.149], [6.42, 4.288, -12.213], [7.696, 0.657, -12.123], [5.062, 7.878, -12.131], [3.122, 2.353, -11.951], [1.298, 6.456, -11.474], [5.574, 2.132, -11.314], [7.26, 6.451, -11.25], [2.199, 0.21, -10.379], [2.281, 4.214, -10.217], [6.49, 8.698, -9.888], [6.569, 4.231, -9.704], [0.15, 0.043, -8.575], [4.16, 8.785, -8.517], [0.188, 4.268, -8.499], [4.266, 4.45, -8.431], [4.344, 6.632, -6.933], [4.34, 2.215, -6.95], [0.048, 6.543, -7.03], [0.016, 2.138, -6.921], [6.555, 2.185, -5.408], [6.555, 6.555, -5.408], [2.185, 2.185, -5.408], [2.185, 6.555, -5.408], [6.555, 4.37, -3.863], [6.555, 0.0, -3.863], [2.185, 4.37, -3.863], [2.185, 0.0, -3.863], [0.0, 0.0, -2.318], [0.0, 4.37, -2.318], [4.37, 0.0, -2.318], [4.37, 4.37, -2.318], [0.0, 2.185, -0.772], [0.0, 6.555, -0.772], [4.37, 2.185, -0.772], [4.37, 6.555, -0.772], [2.185, 6.555, 0.772], [2.185, 2.185, 0.772], [6.555, 6.555, 0.772], [6.555, 2.185, 0.772], [2.185, 0.0, 2.318], [2.185, 4.37, 2.318], [6.555, 0.0, 2.318], [6.555, 4.37, 2.318], [4.37, 4.37, 3.863], [4.37, 0.0, 3.863], [0.0, 4.37, 3.863], [0.0, 0.0, 3.863], [4.37, 6.555, 5.408], [4.37, 2.185, 5.408], [0.0, 6.555, 5.408], [0.0, 2.185, 5.408], [6.544, 2.273, 6.945], [6.54, 6.459, 6.957], [2.194, 2.239, 7.018], [2.207, 6.541, 6.99], [6.771, 8.738, 8.318], [1.743, 8.741, 8.463], [2.933, 4.416, 8.533], [5.881, 4.35, 8.536], [4.274, 0.155, 9.115], [0.497, 5.537, 11.036], [8.553, 2.618, 11.095], [4.233, 1.876, 11.174], [4.071, 7.196, 11.22], [6.067, 4.059, 11.297], [1.268, 8.621, 11.269], [3.121, 4.428, 11.331], [6.906, 8.562, 11.25], [6.499, 1.952, 12.583], [8.439, 7.29, 12.688], [4.841, 5.466, 12.777], [3.084, 0.271, 12.776], [1.297, 3.814, 12.839], [8.289, 2.751, 13.918], [6.663, 6.328, 13.921], [5.76, 3.721, 13.958], [0.529, 5.593, 13.96], [3.126, 4.581, 13.999], [1.386, 8.121, 13.982], [2.237, 2.029, 13.989], [4.868, 1.116, 13.994], [3.987, 7.284, 14.007], [7.494, 0.257, 13.997], [7.567, 4.569, 15.204], [5.767, 8.083, 15.249], [2.275, 6.367, 15.276], [0.478, 1.106, 15.277], [4.037, 2.854, 15.294], [5.808, 3.727, 16.516], [2.261, 1.98, 16.525], [7.489, 0.229, 16.54], [4.031, 7.233, 16.551], [0.529, 5.465, 16.518], [1.398, 8.117, 16.531], [6.656, 6.323, 16.494], [3.146, 4.611, 16.532], [8.387, 2.86, 16.539], [4.905, 1.094, 16.538], [6.627, 1.976, 17.827], [3.148, 0.247, 17.82], [8.382, 7.213, 17.787], [4.908, 5.457, 17.798], [1.415, 3.725, 17.826], [3.169, 4.605, 19.085], [8.394, 2.846, 19.077], [4.889, 1.11, 19.103], [1.381, 8.113, 19.072], [6.648, 6.343, 19.073], [7.504, 0.209, 19.082], [4.045, 7.229, 19.092], [0.539, 5.491, 19.05], [5.757, 3.719, 19.092], [2.276, 1.982, 19.089], [4.017, 2.851, 20.454], [0.489, 1.09, 20.369], [5.768, 8.072, 20.383], [2.292, 6.398, 20.347], [7.533, 4.591, 20.354], [0.542, 5.484, 21.542], [5.83, 3.751, 21.631], [2.234, 1.89, 21.591], [7.481, 0.281, 21.647], [4.04, 7.205, 21.724], [4.949, 1.063, 21.636], [1.456, 8.116, 21.657], [6.606, 6.321, 21.651], [3.142, 4.694, 21.594], [8.371, 2.84, 21.637]]}, "structure_relaxed_in_r2scan": {"lattice_angstrom": [[8.74, 0.0, 0.0], [0.0, 8.74, 0.0], [2.805, -3.161, 37.616]], "species": ["Co", "Co", "Co", "Co", "Co", "Co", "Si", "Si", "Si", "Si", "Si", "Si", "Si", "Si", "Si", "Al", "Co", "Co", "Co", "Co", "Al", "Al", "Al", "Sb", "Sb", "Sb", "Sb", "Al", "Al", "Al", "Al", "Sb", "Sb", "Sb", "Sb", "Al", "Al", "Al", "Al", "Sb", "Sb", "Sb", "Sb", "Al", "Al", "Al", "Al", "Sb", "Sb", "Sb", "Sb", "Al", "Al", "Al", "Al", "Sb", "Sb", "Sb", "Sb", "Al", "Al", "Al", "Al", "Sb", "Sb", "Sb", "Sb", "Al", "Al", "Al", "Al", "Sb", "Sb", "Sb", "Sb", "Al", "Sb", "Sb", "Sb", "Sb", "Al", "Al", "Al", "Sb", "Co", "Co", "Co", "Co", "Co", "Si", "Si", "Si", "Si", "Si", "Si", "Si", "Si", "Si", "Si", "Co", "Co", "Co", "Co", "Co", "Si", "Si", "Si", "Si", "Si", "Si", "Si", "Si", "Si", "Si", "Co", "Co", "Co", "Co", "Co", "Si", "Si", "Si", "Si", "Si", "Si", "Si", "Si", "Si", "Si", "Co", "Co", "Co", "Co", "Co", "Si", "Si", "Si", "Si", "Si", "Si", "Si", "Si", "Si", "Si"], "cartesian_positions_angstrom": [[5.57, 1.652, -14.792], [7.445, 6.849, -14.752], [2.069, 8.516, -14.649], [0.423, 3.511, -14.639], [3.774, 5.201, -14.636], [1.327, 6.031, -13.941], [6.416, 8.624, -13.643], [4.684, 3.387, -13.427], [3.865, 0.794, -13.401], [7.329, 2.541, -13.407], [8.054, 5.062, -13.398], [5.598, 6.015, -13.389], [0.162, 7.995, -13.378], [3.303, 7.069, -13.337], [2.252, 3.976, -13.331], [1.144, 1.6, -13.186], [6.404, 4.261, -12.218], [7.705, 0.706, -12.123], [5.036, 7.884, -12.128], [3.111, 2.377, -11.982], [1.27, 6.458, -11.489], [5.574, 2.122, -11.342], [7.18, 6.397, -11.233], [2.205, 0.225, -10.402], [2.272, 4.221, -10.23], [6.502, 8.689, -9.906], [6.537, 4.221, -9.684], [0.171, 0.017, -8.587], [4.159, 8.779, -8.536], [0.172, 4.253, -8.517], [4.242, 4.444, -8.432], [4.344, 6.63, -6.932], [4.336, 2.206, -6.948], [0.048, 6.525, -7.024], [0.017, 2.123, -6.927], [6.555, 2.185, -5.408], [6.555, 6.555, -5.408], [2.185, 2.185, -5.408], [2.185, 6.555, -5.408], [6.555, 4.37, -3.863], [6.555, 0.0, -3.863], [2.185, 4.37, -3.863], [2.185, 0.0, -3.863], [0.0, 0.0, -2.318], [0.0, 4.37, -2.318], [4.37, 0.0, -2.318], [4.37, 4.37, -2.318], [0.0, 2.185, -0.772], [0.0, 6.555, -0.772], [4.37, 2.185, -0.772], [4.37, 6.555, -0.772], [2.185, 6.555, 0.772], [2.185, 2.185, 0.772], [6.555, 6.555, 0.772], [6.555, 2.185, 0.772], [2.185, 0.0, 2.318], [2.185, 4.37, 2.318], [6.555, 0.0, 2.318], [6.555, 4.37, 2.318], [4.37, 4.37, 3.863], [4.37, 0.0, 3.863], [0.0, 4.37, 3.863], [0.0, 0.0, 3.863], [4.37, 6.555, 5.408], [4.37, 2.185, 5.408], [0.0, 6.555, 5.408], [0.0, 2.185, 5.408], [6.549, 2.282, 6.938], [6.54, 6.462, 6.952], [2.191, 2.235, 7.005], [2.208, 6.554, 6.992], [6.755, 8.745, 8.31], [1.754, 8.753, 8.479], [2.942, 4.41, 8.515], [5.882, 4.356, 8.542], [4.281, 0.152, 9.153], [0.532, 5.541, 11.046], [8.532, 2.629, 11.074], [4.214, 1.883, 11.217], [4.108, 7.21, 11.251], [6.066, 4.064, 11.333], [1.329, 8.495, 11.309], [3.145, 4.456, 11.329], [6.938, 8.589, 11.267], [6.501, 1.959, 12.603], [8.435, 7.261, 12.704], [4.852, 5.462, 12.813], [3.1, 0.261, 12.822], [1.329, 3.775, 12.806], [8.309, 2.769, 13.923], [6.664, 6.331, 13.944], [5.756, 3.715, 13.973], [0.514, 5.528, 13.976], [3.11, 4.56, 13.999], [1.373, 8.113, 14.001], [2.235, 2.018, 14.011], [4.883, 1.124, 14.007], [3.976, 7.267, 14.033], [7.509, 0.248, 14.003], [7.539, 4.574, 15.227], [5.765, 8.09, 15.263], [2.266, 6.342, 15.282], [0.49, 1.103, 15.3], [4.026, 2.845, 15.327], [5.802, 3.727, 16.525], [2.252, 1.971, 16.543], [7.493, 0.227, 16.546], [4.023, 7.223, 16.555], [0.511, 5.463, 16.531], [1.4, 8.097, 16.541], [6.642, 6.312, 16.51], [3.136, 4.6, 16.54], [8.378, 2.859, 16.539], [4.897, 1.089, 16.55], [6.628, 1.974, 17.835], [3.148, 0.23, 17.842], [8.378, 7.219, 17.801], [4.895, 5.46, 17.817], [1.394, 3.732, 17.837], [3.144, 4.616, 19.088], [8.385, 2.834, 19.082], [4.897, 1.087, 19.106], [1.372, 8.111, 19.078], [6.651, 6.324, 19.079], [7.496, 0.21, 19.088], [4.046, 7.221, 19.095], [0.547, 5.506, 19.067], [5.773, 3.729, 19.093], [2.259, 1.973, 19.088], [4.021, 2.848, 20.411], [0.484, 1.091, 20.359], [5.779, 8.062, 20.372], [2.297, 6.41, 20.352], [7.545, 4.586, 20.348], [0.552, 5.464, 21.555], [5.816, 3.752, 21.622], [2.226, 1.913, 21.591], [7.488, 0.287, 21.651], [4.035, 7.216, 21.72], [4.947, 1.063, 21.625], [1.456, 8.125, 21.665], [6.595, 6.313, 21.648], [3.15, 4.677, 21.586], [8.389, 2.847, 21.652]]}}], "notes_on_the_results": {"notes": ["the search could add or remove atoms at the chemical potentials given, as if from a reservoir, and the interface energy includes what that gained; had the two crystals been their only source, with pure elements left over, the same cells would give 1.93 J/m², or less if those elements reacted in turn"]}, "run_times": ["structure search with the learned potential PET-MAD, 2 runs (121 to 144 atoms): 474 to 542 s each on 16 vCPUs (Intel Xeon).", "r²SCAN relaxation in our DFT code, 2 runs (121 to 144 atoms): 122 to 135 s each on 16 vCPUs (AMD EPYC).", "r²SCAN single point in our DFT code (121 atoms): 423 s on 16 vCPUs (AMD EPYC).", "r²SCAN single point in our DFT code (144 atoms): 209 s on 16 vCPUs (AMD EPYC)."]}